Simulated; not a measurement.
{"formula": "Sr2Au3GaAl4", "space_group": "P-4m2", "property": "surface energy and work function", "of": {"face": "(0 0 1)", "terminations": ["Sr, with Au at 1.34 Å beneath it as cut", "Al, with AuGa at 1.42 Å beneath it as cut"]}, "method": {"name": "r²SCAN on a slab", "program": "dft", "known_error": "In our r²SCAN tests, work functions were 0.2 eV too low on average and up to 0.7 (37 faces of 16 crystals), and five elements' mean surface energies within 21% of measurement; compounds' are untested."}, "notes": ["The surface stress is rough: in our test on one face of a metal, it went from 0.8 to 1.9 N/m with the mesh and the thickness.", "The cut breaks 20.3 Sr–Al (3.37 Å), 10.1 Sr–Au (3.46 Å), 10.1 Sr–Ga (3.46 Å) and 5.1 Au–Al (2.57 Å) bonds per nm², for the two new faces together.", "The slab's two sides differ, so its energy and stress are their means, and any pair of numbers is in the order of the terminations.", "The slab is bare and stoichiometric. A learned potential (PET-OMat) chose its cut and starting positions, from which r²SCAN relaxed it, with its middle held. A reconstruction may have been missed, and no other thickness was tried.", "The values leave out spin–orbit coupling."], "structure": {"cell": {"a": 4.444, "c": 10.707}, "sites": [["Sr", "2g", 0, 0.5, 0.2477], ["Au", "1a", 0, 0, 0], ["Au", "2g", 0, 0.5, 0.6275], ["Ga", "1b", 0.5, 0.5, 0], ["Al", "1c", 0.5, 0.5, 0.5], ["Al", "1d", 0, 0, 0.5], ["Al", "2g", 0, 0.5, 0.8673]], "relaxed_in": "r²SCAN", "starting_structure": "a calculated one from the Alexandria database", "slab": {"atoms": 10, "thickness_A": 10.7, "surface_cell": {"a": 4.44, "b": 4.44, "gamma": 90.0}}}, "values": {"mean_surface_energy_J_per_m2": 1.15, "work_function_eV": [2.31, 4.05], "mean_tensile_surface_stress_averaged_over_directions_N_per_m": 0.3, "outer_atoms_move_out_from_slab_middle_A": [{"Sr": -0.14}, {"Al": -0.19}]}, "ground_state": {"method": "r²SCAN", "program": "dft", "energy_above_hull_meV_per_atom": 7, "magnetic_order": "none"}, "notes_on_the_results": {"notes": ["Another cut of this face gives 1.16 J/m², as the mean of its two sides."]}, "run_times": {"this_property": ["The learned potential PET-OMat, first guess at the structure, which DFT may not use (10 atoms): 7 s on 4 vCPUs (Intel Xeon).", "The learned potential PET-OMat, screening and relaxations of candidate slabs, 3 runs (at most 112 atoms): from 26 s (1 face) to 6.1 min (13 faces) on 16 vCPUs, summing to 7.1 min.", "r²SCAN relaxation in a fixed cell, 4 runs (cell with vacuum): from 17 s (10 atoms, 81 k-points, 4 steps) to 67 s (30 atoms, 36 k-points, 4 steps) on 16 vCPUs, summing to 2.9 min.", "r²SCAN single point, 7 runs: from 15 s (10 atoms, 1,183 k-points) to 1.7 min (10 atoms, 1,080 k-points) on 16 vCPUs, summing to 6.6 min.", "r²SCAN single point (10 atoms, 169 k-points, cell with vacuum): 77 s on 4 vCPUs (Intel Xeon).", "Together these used 4.5 vCPU-hours.", "These runs were for 4 cuts of its faces together."]}}